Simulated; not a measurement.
{"formula": "HgCdTeSe", "space_group": "R3m", "property": "point defect", "of": {"defect": "In on Cd's site"}, "method": {"name": "r²SCAN+rVV10 supercell at one k-point, searched from several starting structures in PBEsol, corrected for its size, and set against HSE06's band edges", "program": "VASP 6.6.1, with our DFT code for the band edges and the permittivity, and pydefect 0.10.1 for the correction", "known_error": "Twenty donors' levels were 0.15 eV from measured ones on average, but the seven deeper than 0.1 eV were 0.4 off and the worst 1.4; formation energies were 0.5 eV off for Schottky and Frenkel pairs, nearly all in halides, and a like calculation of neutral oxygen vacancies was 0.8 eV off; those tests had no host whose gap r²SCAN closes."}, "notes": ["Charges from +1 to −1 were calculated, in a supercell of 48 atoms whose images lie 11.8 Å apart. There, at one mean-value k-point, away from Γ, VASP relaxed eleven defect structures with PBEsol, and then, with r²SCAN+rVV10, the best at each charge that the defect held. A relaxation stops, often at its first step in the second functional, once it is predicted to gain under 4 meV more in the first or 8 meV in the second, and that gain is counted. One that runs out of steps may have up to 50 meV left. The size correction (after Kumagai and Oba) uses a static permittivity of 13.4 to 15.1 by axis, from our DFT code's perturbation theory with r²SCAN. That functional gives this crystal next to no gap, so the permittivity is a rough one, from a coarse k-mesh that avoids the points of high symmetry."], "caution": "Some of these results are doubtful; see the notes after them.", "values": {"host_band_gap_eV": 0.4, "stable_charges": [1, 0], "transition_levels": [{"charges": "+1/0", "above_valence_band_eV": 0.4, "below_conduction_band_eV": 0.0, "kind": "shallow donor"}], "formation_energy_with_fermi_level_at_valence_band_top_eV": {"+1": -0.28, "0": 0.12}, "formation_energy_with_fermi_level_in_mid_gap_eV": -0.07, "growth_for_these_energies": {"favours_the_defect": "most", "chemical_potentials_from_elements_at_0_K_eV": {"In": -0.71, "Cd": -0.74}, "in_equilibrium_with": ["the phases into which the crystal would decompose, in its place", "elemental Hg", "solid CdSe from the Materials Project", "solid HgTe from the Materials Project", "solid CdIn₂Se₄ from the Materials Project", "solid Hg₅In₂Te₈ from the Materials Project"]}}, "structure": {"cell": {"a": 4.474, "c": 21.856}, "sites": [["Hg", "3a", 0, 0, 0], ["Cd", "3a", 0, 0, 0.4892], ["Te", "3a", 0, 0, 0.6189], ["Se", "3a", 0, 0, 0.122]], "relaxed_in": "r²SCAN+rVV10", "starting_structure": "a calculated one from the Alexandria database"}, "ground_state": {"method": "r²SCAN+rVV10", "program": "our DFT code", "energy_above_hull_meV_per_atom": 41, "magnetic_order": "none"}, "notes_on_the_results": {"notes": ["Aligned by the mean electrostatic potential, HSE06's valence-band top lies 0.19 eV below r²SCAN+rVV10's, and its conduction-band bottom 0.21 eV above r²SCAN+rVV10's, whose gap is 0.00 eV with the supercell's settings. Since its bands meet or nearly do, r²SCAN+rVV10's edges needn't be the same states as HSE06's, so whatever rests on them is rough. Spin–orbit coupling is left out, and may narrow that gap by up to a few tenths of an eV. Unless it is said below, a deep level stays put while those edges move, so its depth changes by that edge's shift.", "The level (+1/0) is shallow: no deeper state of its electron was found by a search that began in PBEsol, and a hydrogen-like model with a calculated band mass of 0.064 free-electron masses binds it by under 0.01 eV.", "At a charge of +1, it has 3 Se at 2.65 Å and 1 Te at 2.79 Å, where Cd had 3 Se at 2.69 Å and 1 Te at 2.83 Å.", "These energies put the crystal 41 meV per atom above its competing phases of other formulas, so it is taken as level with them, which narrows the chemical potentials' range or fixes them.", "At a charge of −1 the extra electrons spread widely from each of the search's usual starting structures that settled in PBEsol, whose conduction band lies too low. So four distorted starting structures were relaxed again at a k-point where that band lies 0.53 eV higher. The lowest structure that kept those electrons localised was relaxed in r²SCAN+rVV10 at the usual k-point, and kept them there too.", "With the Fermi level at the valence-band top, the formation energy is 1.81 eV at a charge of −1. By these runs that charge is never stable, and in a larger cell the defect may not keep it.", "With the Fermi level less than 0.28 eV above the valence-band top its energy is below zero, so it would form until it had pushed the Fermi level back.", "With so narrow a gap in r²SCAN the bands are far from parabolic, so the band mass is rough, and so is a shallow level's depth. Only the nearest neighbours are listed, so longer bonds may be left out.", "The remaining notes are on the crystal's structure and ground state.", "The ground state's bands, in r²SCAN+rVV10, touch or overlap only slightly, and that functional can close a real gap."]}, "run_times": {"this_property": ["Our DFT code, r²SCAN single point, 2 runs (4 atoms): 7 s (108 k-points) and 29 s (1,728 k-points) on 4 vCPUs (AMD EPYC).", "Our DFT code, r²SCAN single point with band energies, 2 runs (4 atoms, 392 k-points): 11 s (bands at 3 k-points) and 26 s (bands at 180 k-points) on 4 vCPUs (AMD EPYC).", "Our DFT code, r²SCAN single point with band energies (4 atoms, 392 k-points, bands at 663 k-points): 16 s on 16 vCPUs (AMD EPYC).", "Our DFT code, HSE06 single point (4 atoms, 108 k-points): 21 s on 16 vCPUs (AMD EPYC).", "Our DFT code, HSE06 single point with band energies (4 atoms, 108 k-points, bands at 3 k-points): 17 s on 16 vCPUs (Intel Xeon 6975P-C).", "Our DFT code, r²SCAN single point with band energies (4 atoms, 196 k-points, bands at 4 k-points): 5 s on 4 vCPUs (Intel Xeon 6975P-C).", "Our DFT code, r²SCAN DFPT permittivity and Born charges with their ground state (4 atoms, 64 k-points): 6.3 min on 4 vCPUs (Intel Xeon Platinum 8124M).", "Our DFT code, r²SCAN DFPT Γ-point phonons with their ground state (4 atoms, 64 k-points): 31 s on one H100 GPU.", "pydefect, finite-size charge corrections, 11 runs: 2 to 3 s each on 4 vCPUs (AMD EPYC), summing to 24 s.", "Its runs, timed or not, include those on the perfect crystal, and any on an element, but not those behind its hull of competing phases."]}}